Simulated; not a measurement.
{"step": "(CH3)3CNH2* + O* → CH3C(CH2)(CH3)NH2* + OH*", "face": "Mo(110)", "about": "Part of a network of reactions for the thermal atomic layer deposition of Mo on itself. The slab was cut from the crystal at rev-vdW-DF2's lattice (a = 3.149 Å), and is 6.7 Å thick, with its lowest 50% of atoms held. In rev-vdW-DF2's tests of this slab with Cl, CO and an adatom, a finer k-mesh than the energies' moved an energy of adsorption by up to 0.03 eV (1.5%), a wider cell (where the site was the same) by 0.02 eV (0.8%), and more held layers by 0.02 eV (0.9%), where the percentages are of those energies' mean size. ", "method": "Plane-wave PAW DFT in our DFT code. rev-vdW-DF2 made the structures and vibrations, from starts that learned potentials proposed, and r²SCAN+rVV10, optB88-vdW and RPBE are single points on those structures. optB88-vdW is close kin to rev-vdW-DF2, so their agreement shows little, and RPBE has no dispersion, so it binds large fragments too weakly. A star marks what is adsorbed. Each fragment is alone in its cell on a clean face, where a film that grows is crowded and rough. Energies are electronic, with no zero-point energy unless they say so. The slab is Mo64, with its lowest 32 atoms held, in a cell of 1.12 nm² by 25 Å, with a dipole correction. Its k-mesh is 2×2 shifted for structures and 3×3 for energies, which are extrapolated from a Gaussian smearing of 0.2 eV. Each energy had a search for lower electronic states. rev-vdW-DF2's also tested for a magnet, and the other methods have spin only where it found one. Wavenumbers are with the slab held still, so by the reduced mass the stretch of a bond to one of its atoms is too low, by up to about half where that atom is much the lighter. Reactants and products are each at their lowest found, and apart, from runs that aren't among those timed here. Atoms count as bonded within 1.22 times the sum of their covalent radii plus 0.1 Å, and hollows of different stacking aren't told apart.", "search": "The learned potential PET-MAD began 18 scans and 40 guesses with the bonds half made, and refined the lowest, which it also tried at 24 other places. Another learned potential climbed from 32 copies of the lowest tops. DFT tried 4 of the lowest paths, and a lower one may exist. Moves between sites and conformers are taken to be faster than the step. One calculator jumped between all these structures, which is the likely cause of any warning on its trajectory's energy.", "known_errors": ["Against 15 barriers of small molecules on Ru, Rh, Ir and NiAl, derived from measurements (three are those of functionals that match molecular beams, one of them RPBE), the mean absolute error was 0.41 eV (46% of the mean size) in rev-vdW-DF2, 0.50 (55%) in r²SCAN+rVV10, 0.35 (39%) in optB88-vdW and 0.16 (18%) in RPBE. On average rev-vdW-DF2 put the 7 from the gas 0.56 eV (77%) too low, the 5 splittings on the surface 0.29 eV (31%) too low and the 3 recombinations 0.28 eV (22%) too high. In rev-vdW-DF2, 29 differences between them of over 0.2 eV (0.87 on average) were 58% off, and 86% had the right sign. So rev-vdW-DF2 missed our pass mark (0.2 eV and 25%, with differences under 50% off and 85% right in sign). RPBE met it. Trends between faces are barely tested. No measured case had a halogen, a precursor or a large ligand, or was on Mo or a silicide.", "A random 162 steps were searched again on PET-MAD alone, about three times as hard and from another seed. In rev-vdW-DF2 its top was over 0.1 eV lower (about 14% of a typical barrier) in 24, and that much higher in 11. Only 10 of the lower ones were converged saddles that lead to the products, and those were at most 0.5 eV lower.", "As a test of the program alone, VASP made r²SCAN+rVV10 single points on the same structures for 1099 steps of smaller fragments without spin. Its barriers differed from our DFT code's by a mean 0.004 eV (0.6% of their mean size), and by at most 0.03."], "outcome": "The top is a saddle that was converged on DFT's forces, with a negative curvature along its mode. DFT relaxations from its two sides gave the structures before and after it. Those could stop at 0.05 eV/Å, so either may be a shelf and no true minimum.", "top_above_the_reactants_eV": {"rev-vdW-DF2": 1.45, "r²SCAN+rVV10": 1.45, "optB88-vdW": 1.56, "RPBE": 1.75, "range": "0.30 eV, 19% of their mean size (0.11 eV without RPBE)"}, "reaction_energy_eV": {"rev-vdW-DF2": 0.55, "r²SCAN+rVV10": 0.52, "optB88-vdW": 0.64, "RPBE": 0.86, "range": "0.34 eV, 53% of their mean size (0.12 eV without RPBE)", "signs": "agree"}, "rates": {"about": "By transition-state theory, at kT/h over the highest in free energy of the top and the two sides, with no tunnelling, diffusion or count of equivalent paths. Where two fragments meet, a constant is per site, and is to be multiplied by both coverages. The adsorbate's atoms vibrate harmonically on a rigid slab, with imaginary modes and those under 50 cm⁻¹ raised to that, which understates the entropy of what is loosely bound.", "°C": [200, 300, 400], "forward": {"rev-vdW-DF2_zero_point_change_to_the_top_eV": -0.14, "rev-vdW-DF2_prefactor_over_the_top_at_300_°C_per_s": "5.5e+11", "log10_rate_constant_per_s": {"rev-vdW-DF2": [-2.2, 0.3, 2.0], "r²SCAN+rVV10": [-2.2, 0.2, 1.9], "optB88-vdW": [-3.3, -0.7, 1.2], "RPBE": [-5.4, -2.4, -0.3], "range": [3.2, 2.7, 2.3], "range_without_RPBE": [1.1, 1.0, 0.8]}}, "backward": {"rev-vdW-DF2_zero_point_change_to_the_top_eV": -0.1, "rev-vdW-DF2_prefactor_over_the_top_at_300_°C_per_s": "4.4e+12", "log10_rate_constant_per_s": {"rev-vdW-DF2": [4.2, 5.7, 6.8], "r²SCAN+rVV10": [3.8, 5.4, 6.5], "optB88-vdW": [4.0, 5.5, 6.6], "RPBE": [4.3, 5.7, 6.8], "range": [0.5, 0.3, 0.3], "range_without_RPBE": [0.4, 0.3, 0.3]}}}, "in_rev-vdW-DF2": {"apart": {"(CH3)3CNH2*": "N to 1 Mo", "O*": "O to 3 Mo", "CH3C(CH2)(CH3)NH2*": "C to 2 Mo; H to 1 Mo; N to 1 Mo", "OH*": "O to 3 Mo"}, "along_the_path": {"before": {"eV_against_the_top_on_the_structures_mesh": -1.44, "parting_C1–H4_Å": 1.1, "forming_H4–O17_Å": 2.87, "bonded": "N to 1 Mo; O to 3 Mo"}, "top": {"eV_against_the_top_on_the_structures_mesh": 0.0, "parting_C1–H4_Å": 1.48, "forming_H4–O17_Å": 1.21, "bonded": "C to 1 Mo; H to 1 Mo; N to 1 Mo; O to 3 Mo"}, "after": {"eV_against_the_top_on_the_structures_mesh": -0.79, "parting_C1–H4_Å": 2.9, "forming_H4–O17_Å": 0.97, "bonded": "C to 2 Mo; H to 1 Mo; N to 1 Mo; O to 3 Mo"}}, "at_the_top": {"bonds_to_the_slab_Å": {"C1–Mo(s)": [2.46], "H4–Mo(s)": [1.97], "N14–Mo(s)": [2.29], "O17–Mo(s)": [2.12, 2.14, 2.18]}, "own_bonds_Å": {"C1–C5": 1.54, "C5–C6": 1.54, "C5–C10": 1.53, "C5–N14": 1.51, "H4–O17": 1.21}, "bader_charge_e": -1.05, "bader_charges_e": {"C1": -0.34, "C5": 0.32, "C6": 0.01, "C10": 0.01, "N14": -1.03, "O17": -1.13}, "work_function_eV": {"clean": 4.84, "with_it": 3.78}, "d_band_centre_of_the_bonded_atoms_when_clean_eV": -0.21, "largest_move_of_a_slab_atom_Å": 0.12, "wavenumbers_cm-1": "1288i 57 86 97 159 204 223 258 293 316 353 356 392 412 457 508 523 557 670 741 877 901 920 951 977 1015 1045 1098 1134 1200 1210 1289 1325 1347 1368 1424 1428 1446 1450 1555 1620 2620 2870 2900 2930 2976 2996 3011 3016 3293 3367", "structure_Å": "C1 0.00 0.00 2.34; H2 -1.11 -0.02 2.12; H3 0.07 -0.88 3.01; H4 1.29 -0.57 1.89; C5 0.26 1.26 3.19; C6 -0.62 1.25 4.44; H7 -0.47 2.17 5.04; H8 -1.69 1.18 4.17; H9 -0.38 0.39 5.08; C10 1.74 1.36 3.58; H11 2.06 0.45 4.10; H12 2.38 1.48 2.69; H13 1.91 2.22 4.24; N14 -0.08 2.48 2.37; H15 -1.07 2.71 2.51; H16 0.45 3.29 2.72; O17 2.28 -1.04 1.38; Mo(s) 0.88 -0.05 0.04; Mo(s) 0.08 2.50 0.08; Mo(s) 3.70 -0.11 0.08; Mo(s) 1.91 -2.68 0.07"}}, "run_times": ["a search for a fragment's poses with the learned potential PET-MAD (80 atoms): 191 s on 16 vCPUs (AMD EPYC).", "a search for a step's saddles with the learned potential PET-MAD (81 atoms): 617 s on 16 vCPUs (AMD EPYC).", "rev-vdW-DF2 search for a saddle and its ends in our DFT code, with the learned potential PET-MAD choosing the steps, 2 runs (81 atoms): 645 to 937 s each on 16 vCPUs (AMD EPYC).", "rev-vdW-DF2 relaxation of a slab in our DFT code (64 atoms): 29 s on 16 vCPUs (AMD EPYC).", "rev-vdW-DF2 single point on a slab in our DFT code, with a search for lower electronic states, 3 runs (64 to 81 atoms): 20 to 506 s each on 16 vCPUs (AMD EPYC).", "r²SCAN+rVV10 single point on a slab in our DFT code, with a search for lower electronic states, 2 runs (64 to 81 atoms): 166 to 264 s each on 16 vCPUs (AMD EPYC).", "optB88-vdW single point on a slab in our DFT code, with a search for lower electronic states, 2 runs (64 to 81 atoms): 41 to 103 s each on 16 vCPUs (AMD EPYC).", "RPBE single point on a slab in our DFT code, with a search for lower electronic states, 2 runs (64 to 81 atoms): 45 to 94 s each on 16 vCPUs (AMD EPYC).", "searches for saddles and their ends with a learned potential, and not DFT (81 atoms): 21 s on one shared H100.", "rev-vdW-DF2 force constants of an adsorbate by finite differences in our DFT code, 3 runs (81 atoms): 586 to 929 s each on 16 vCPUs (AMD EPYC)."]}